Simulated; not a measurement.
{"formula": "CaLa5Y4", "space_group": "P4/mmm", "property": "electric field gradients and quadrupole couplings", "method": {"name": "r²SCAN", "program": "dft", "known_error": "In our tests on 74 crystals, none a known magnet or with a U, 83 quadrupole couplings lay typically 10% from the measured ones, but small ones can be far off, and in four salts with nearly degenerate d orbitals Fe's Mössbauer splittings were mostly 1.6 to 3 times too large."}, "notes": ["The gradients are for atoms at rest. Vzz is the tensor's principal value of largest size. A coupling is the size of eQVzz/h, for the isotope's tabulated quadrupole moment Q (Stone, IAEA, INDC(NDS)-0833, 2021). A site's number counts its element's sites in the structure's order.", "The remaining notes are on the crystal's structure and ground state.", "r²SCAN can give a metal moments that are too large, or that the real one lacks, and can choose the wrong order."], "caution": "Some of these results are doubtful; see the notes after them.", "values": {"sites": {"Ca": {"Vzz_1e21_V_per_m2": -0.66, "asymmetry": 0.74, "isotope": "43Ca", "quadrupole_coupling_size_MHz": 0.654, "highest_NQR_line_MHz": 0.132}, "La1": {"Vzz_1e21_V_per_m2": -2.84, "asymmetry": 0.56, "Vzz_axis": "at 37° to its shortest bond (to Y)", "isotope": "139La", "quadrupole_coupling_size_MHz": 14.2, "highest_NQR_line_MHz": 2.94}, "La2": {"Vzz_1e21_V_per_m2": -2.56, "asymmetry": 0.15, "Vzz_axis": "at 36° to its shortest bond (to Y)", "isotope": "139La", "quadrupole_coupling_size_MHz": 12.7, "highest_NQR_line_MHz": 2.72}, "La3": {"Vzz_1e21_V_per_m2": -3.15, "asymmetry": 0.52, "isotope": "139La", "quadrupole_coupling_size_MHz": 15.7, "highest_NQR_line_MHz": 3.27}, "Y1": {"Vzz_1e21_V_per_m2": 4.31, "asymmetry": 0.01}, "Y2": {"Vzz_1e21_V_per_m2": 4.11, "asymmetry": 0.06}}}, "structure": {"cell": {"a": 3.773, "c": 26.046}, "sites": [["Ca", "1a", 0, 0, 0], ["La", "1d", 0.5, 0.5, 0.5], ["La", "2h", 0.5, 0.5, 0.1106], ["La", "2h", 0.5, 0.5, 0.3046], ["Y", "2g", 0, 0, 0.2066], ["Y", "2g", 0, 0, 0.4024]], "relaxed_in": "r²SCAN", "starting_structure": "a calculated one from the Alexandria database"}, "ground_state": {"method": "r²SCAN", "program": "dft", "energy_above_hull_meV_per_atom": 22, "magnetic_order": "ferrimagnetic"}, "notes_on_the_results": {"notes": ["At Ca, Y1 and Y2, a coarser mesh of k-points may change the gradient by up to a quarter, or by 0.04 × 10²¹ V/m² where it is small.", "The gradients are those of the magnetic state, whose order, uneven filling of the orbitals or slight distortion can give a site a gradient or an asymmetry that the structure's symmetry forbids. Where it makes a site's atoms differ, the largest is given. Vzz runs from −3.15 to −2.89 at La3, from −0.66 to +0.09 at Ca, from +3.43 to +4.31 at Y1 and from +3.25 to +4.11 at Y2. An NQR line leaves out the hyperfine field of that order, which would split it.", "The remaining notes are on the crystal's structure and ground state.", "In its magnetic order, a distortion shifts atoms by up to 0.03 Å, which is averaged out in the structure that is given."]}, "run_times": {"this_property": ["r²SCAN single point with electric field gradients, with its SCF unconverged, 4 runs (20 atoms, spin-polarised): from 26 min to 46 min (both of those: 252 k-points) on 16 vCPUs (AMD EPYC), summing to 2.1 h.", "r²SCAN single point with electric field gradients, 3 runs (20 atoms, spin-polarised): from 17 min to 38 min (both of those: 132 k-points) on 32 vCPUs (AMD EPYC), summing to 76 min.", "Together these used 74 vCPU-hours."]}}